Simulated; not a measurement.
{"formula": "CaCuAu", "space_group": "P-6m2", "property": "relaxed structure and formation energy", "method": {"name": "r²SCAN", "program": "dft", "known_error": "On alloys and other crystals with few anions or none in our tests, it missed measured formation enthalpies by 0.05 eV per atom and volumes by 1.5% on average. Its competing phases and elements may have used any of our builds. Put on one zero, their energies agreed within 0.13 meV per atom in nine of ten, but about one magnetic run in fifty ended in another state."}, "notes": ["A learned potential took the relaxation's first steps, and DFT finished it. No distortion of lower symmetry was looked for, except any that an order of spins or orbitals brings, so the crystal may be unstable against one.", "The values with spin–orbit coupling rest on a further run, with no atom moved. All the others leave it out.", "The hull is built from a list of measured and predicted phases of these elements, in the same method. Most of those were relaxed by a learned potential and then loosely by DFT, which in a few left the potential's cell as it was.", "In our tests the cohesive energies of 22 transition metals missed by 0.4 eV per atom on average, and a compound carries its elements' errors in proportion.", "The states at the Fermi level are averaged over about 0.1 eV.", "The formation energy is relative to fcc Ca, fcc Cu and fcc Au.", "Our list of phases has no other structure of this formula, so none was compared."], "values": {"formation_energy_eV_per_atom": -0.486, "energy_above_hull_meV_per_atom": 83, "cohesive_energy_eV_per_atom": 3.62, "band_gap_eV": 0.0, "states_at_fermi_level_per_eV_per_atom": 0.35, "unenhanced_sommerfeld_coefficient_mJ_per_K2_per_mol_of_atoms": 0.82, "density_g_per_cm3": 7.93, "volume_Å3_per_atom": 20.99, "magnetic_order": "none", "formation_energy_with_spin_orbit_eV_per_atom": -0.494, "band_gap_with_spin_orbit_eV": 0.0, "states_at_fermi_level_with_spin_orbit_per_eV_per_atom": 0.39, "dimensions_of_bonding": 3, "is_polar": false, "nearest_neighbours_Å": {"Cu–Au": 2.54, "Ca–Au": 3.16}, "neighbours": {"Ca": "6 Au at 3.16 Å, 6 Cu at 3.16 Å and 2 Ca at 3.76 Å", "Cu": "3 Au at 2.54 Å and 6 Ca at 3.16 Å", "Au": "3 Cu at 2.54 Å and 6 Ca at 3.16 Å"}, "shortest_distances_of_other_pairs_Å": {"Cu–Cu": 3.76, "Au–Au": 3.76}, "lowest_mixture_of_other_formulas": [{"formula": "CaAu", "space_group": "P2_1/m", "share_of_atoms": 0.667, "formation_energy_eV_per_atom": -0.853, "structure_is_by_analogy": true}, {"formula": "Cu", "share_of_atoms": 0.333}], "energy_above_that_mixture_meV_per_atom": 83}, "structure": {"cell": {"a": 4.395, "c": 3.763}, "sites": [["Ca", "1a", 0, 0, 0], ["Cu", "1d", "1/3", "2/3", 0.5], ["Au", "1f", "2/3", "1/3", 0.5]], "relaxed_in": "r²SCAN", "before_relaxation": {"source": "a calculated one from the Alexandria database", "space_group": "P-6m2", "cell": {"a": 4.479, "c": 3.714}, "sites": [["Ca", "1a", 0, 0, 0], ["Cu", "1d", "1/3", "2/3", 0.5], ["Au", "1f", "2/3", "1/3", 0.5]]}}, "notes_on_the_results": {"notes": ["No lower state came from starting with parallel spins."]}, "run_times": {"relaxation_and_ground_state": ["The learned potential PET-MAD, first guess at the structure, which DFT may not use (3 atoms): 13 s on 4 vCPUs (AMD EPYC).", "r²SCAN single point, 4 runs (3 atoms): from 8 s (162 k-points, spin-polarised) to 15 s (640 k-points, spin-polarised, light settings) on 4 vCPUs (Intel Xeon), summing to 42 s.", "r²SCAN relaxation (3 atoms, 810 k-points, 4 steps): 11 s on 4 vCPUs (Intel Xeon).", "r²SCAN relaxation (3 atoms, 4,050 k-points, 5 steps): 16 s on 16 vCPUs (Intel Xeon).", "r²SCAN single point with band energies (3 atoms, 891 k-points, bands at 282 k-points): 14 s on 4 vCPUs (Intel Xeon).", "r²SCAN single point with density of states (3 atoms, 2,535 k-points): 23 s on 4 vCPUs (Intel Xeon).", "r²SCAN+SOC single point with density of states (3 atoms, 2,535 k-points): 29 s on 16 vCPUs (Intel Xeon).", "Together these used 19 vCPU-minutes."]}}